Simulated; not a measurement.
{"formula": "IrGeP", "space_group": "Pmn2_1", "property": "Raman spectrum", "method": {"name": "harmonic modes at Γ, from force constants, Born charges and Raman tensors by perturbation theory in r²SCAN, with Placzek's formula for a powder's areas at 532 nm and 300 K, off resonance", "program": "The DFT code, with our own scripts for the modes, their symmetries and their areas", "known_error": "In our tests on 40 insulators, half of 110 measured Raman lines were met within 1.4%, and nine in ten within 7%."}, "notes": ["Strongest means of largest area. Widths aren't calculated, and a narrow line may stand taller.", "Only a few kinds of bond are examined in naming a mode's motion, so it may also stretch others.", "Polar modes are given at their transverse frequencies, with only the Raman area that is scattered within about 15 cm⁻¹ of those. Their longitudinal and oblique waves scatter at other frequencies, and are left out of the lines, the total and the shares.", "Stability away from Γ wasn't calculated.", "The values leave out spin–orbit coupling."], "caution": "Some of these results are doubtful; see the notes after them.", "structure": {"cell": {"a": 2.904, "b": 5.388, "c": 6.101}, "sites": [["Ir", "2a", 0, 0.2265, 0], ["Ge", "2a", 0, 0.4099, 0.3724], ["P", "2a", 0, 0.0816, 0.6323]], "relaxed_in": "r²SCAN", "starting_structure": "a calculated one from the Alexandria database"}, "values": {"lines_allowed_by_symmetry": 15, "strongest_line_cm-1": null, "strongest_line_percent_of_area": null, "strongest_line_efficiency_1e-9_per_cm_per_sr": null, "total_efficiency_1e-9_per_cm_per_sr": null, "lines": [{"frequency_cm-1": 117, "symmetry": "A2", "area_percent_of_strongest": null, "kinetic_energy_and_motion": "Ge 100%"}, {"frequency_cm-1": 132, "symmetry": "A2", "area_percent_of_strongest": null, "kinetic_energy_and_motion": "Ir 97%"}, {"frequency_cm-1": 135, "symmetry": "B1", "area_percent_of_strongest": null, "kinetic_energy_and_motion": "Ge 75%, Ir 23%"}, {"frequency_cm-1": 144, "symmetry": "A1", "area_percent_of_strongest": null, "kinetic_energy_and_motion": "Ir 79%, Ge 16%"}, {"frequency_cm-1": 148, "symmetry": "B2", "area_percent_of_strongest": null, "kinetic_energy_and_motion": "Ir 90%"}, {"frequency_cm-1": 193, "symmetry": "A1", "area_percent_of_strongest": null, "kinetic_energy_and_motion": "Ge 64%, Ir 30%"}, {"frequency_cm-1": 202, "symmetry": "B2", "area_percent_of_strongest": null, "kinetic_energy_and_motion": "Ge 68%, Ir 25%"}, {"frequency_cm-1": 247, "symmetry": "A1", "area_percent_of_strongest": null, "kinetic_energy_and_motion": "Ge 82%, Ir 18%"}, {"frequency_cm-1": 263, "symmetry": "B2", "area_percent_of_strongest": null, "kinetic_energy_and_motion": "Ge 81%, Ir 17%"}, {"frequency_cm-1": 278, "symmetry": "A2", "area_percent_of_strongest": null, "kinetic_energy_and_motion": "P 97%; stretches Ir–P"}, {"frequency_cm-1": 291, "symmetry": "B1", "area_percent_of_strongest": null, "kinetic_energy_and_motion": "P 88%; stretches Ir–P"}, {"frequency_cm-1": 376, "symmetry": "A1", "area_percent_of_strongest": null, "kinetic_energy_and_motion": "P 87%; stretches Ir–P and Ge–P"}, {"frequency_cm-1": 401, "symmetry": "A1", "area_percent_of_strongest": null, "kinetic_energy_and_motion": "P 92%; stretches Ir–P"}, {"frequency_cm-1": 416, "symmetry": "B2", "area_percent_of_strongest": null, "kinetic_energy_and_motion": "P 86%; stretches Ge–P"}, {"frequency_cm-1": 457, "symmetry": "B2", "area_percent_of_strongest": null, "kinetic_energy_and_motion": "P 92%; stretches Ir–P"}], "optical_modes_by_where_symmetry_allows_them": {"Raman": "3A2", "Raman and infrared": "5A1 + 2B1 + 5B2"}, "mean_electronic_permittivity": 19.8}, "ground_state": {"method": "r²SCAN", "program": "dft", "energy_above_hull_meV_per_atom": 10, "magnetic_order": "none"}, "notes_on_the_results": {"notes": ["In r²SCAN the crystal has almost no gap, so any laser would be in resonance.", "In r²SCAN the least direct gap is only 0.69 eV, under our limit of 0.7 eV, below which a response of third order depends strongly on the gap, and may not be converged. So the lines' areas are unsettled, and nothing that rests on them counts as a value.", "By the unsettled areas, the line of largest area, at 247 cm⁻¹ and of symmetry A1, has an efficiency of 8865 × 10⁻⁹ per cm and steradian, and 29% of the area of all the transverse lines. Together, they have 31051 × 10⁻⁹ per cm and steradian.", "The line at 144 cm⁻¹ is 70% as strong as the strongest, so the calculation's error could make them change places.", "In the vibration at 247 cm⁻¹, with the largest move of an atom taken as 0.1 Å, the first-order changes of length include −0.02 to +0.02 Å for Ir–P (2.35 to 2.38 Å long) and −0.09 to +0.11 Å for Ir–Ge (2.48 to 2.56 Å long, and changing most at 2.48).", "With a least direct gap of only 0.69 eV in r²SCAN, the Raman strengths are rough, and in our test a gap of 1.2 eV gave ZnO the wrong strongest line. They grow fast as a gap narrows, so any error in the gap shows in them, and a laser of 2.33 eV that is near the real gap, or above it, gives other strengths, by resonance.", "The remaining notes are on the crystal's structure and ground state.", "In r²SCAN, a gap as narrow as this crystal's is often half the real one, or less."]}, "run_times": {"this_property": ["r²SCAN DFPT Γ-point phonons, permittivity and Born charges with their ground state (6 atoms, 396 k-points, 1,620-point k-mesh for the density and further k-points of its own for the field's response): 89 s on 16 vCPUs (AMD EPYC).", "r²SCAN DFPT Raman tensors and χ⁽²⁾ with their ground state (6 atoms, 160 k-points, 1,620-point k-mesh for the density and further k-points of its own for the field's response): 5.2 min on 16 vCPUs (AMD EPYC).", "Together these used 1.8 vCPU-hours."]}}